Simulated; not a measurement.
{"guest": "Mn", "face": "Ru(10-10)", "about": "Mn in place of Ru, from the face inwards. That bears on whether it gathers at the face of a growing film of Ru, or is buried in it.", "method": "Plane-wave PAW DFT in VASP 6.6.1, with its usual datasets at 450 eV. rev-vdW-DF2 made the structures, from the proposals of the learned potential PET-MAD. RPBE, BEEF-vdW and r²SCAN+rVV10 are single points on those, with all lengths scaled to each one's own lattice. The face is an ideal one, in a small cell with no other defect, and energies are electronic unless they say otherwise. The slab is Ru60, 10.0 Å thick with its lowest 18 atoms held, in a cell of 0.69 nm² by 23.7 Å. Its k-mesh is 3×3 for structures and 4×4 shifted for energies, which are extrapolated from a Gaussian smearing of 0.2 eV, and have a dipole correction. The guest's runs have spin, starting with a moment on the guest or from another method's orbitals, and rev-vdW-DF2's nonlocal term has its form for spin. Against rev-vdW-DF2's, lengths are +0.9% in RPBE, +0.8% in BEEF-vdW, -0.3% in r²SCAN+rVV10. The guest is counted from a free Mn atom, in the gas, and the atom that it replaces from solid Ru.", "search": "One Ru atom was replaced in each of 4 of its planes. At each site, PET-MAD relaxed 32 starts up to 1.5 Å off the site, and DFT the lowest one or two that stayed within 2.4 Å of it and left the other atoms on theirs. Any structure in which whole planes of the film had slid was set aside, even if lower, since these values are for the unfaulted film. The guest may be lower between the atoms, on top of the face, or where a neighbour has filled the site, none of which is sought here, and nor is any barrier.", "known_errors": ["Our check against measurements, mostly quoted ones, had only lone atoms in pure metals, with no halogen and only two on a lattice site. It added the interstitials' zero-point energies. For the deepest H's energy against the enthalpy of solution in the bulk, in 14 cases (H), rev-vdW-DF2 was off by a mean 0.11 eV (24% of their mean size), and by 21% in the changes between them, which met our mark. The first figure is 42% in RPBE, 52% in BEEF-vdW and 23% in r²SCAN+rVV10. For the face's state against the deepest, beside the enthalpy of segregation, in 15 cases (C, S, Si and H), rev-vdW-DF2 was off by a mean 0.29 eV (23% of their mean size), and by 56% in the changes between them, which missed our mark. The first figure is 25% in RPBE, 25% in BEEF-vdW and 30% in r²SCAN+rVV10. Those on a lattice site were off by 0.70 eV (50%) and 0.75 eV (79%), against measurements that we had marked beforehand as weak.", "In random samples, the differences between a case's states and tops moved by a mean 0.01 eV (1% of their mean size) and at most 0.10 eV, in 174 cases, with two more k-points each way in rev-vdW-DF2. Lone atoms' formation energies then moved by a mean 0.01 eV (1% of their mean size) and at most 0.14 eV, in 171 cases. The Bader charges' grid wasn't tested.", "Our DFT code, a second code with its own datasets, differed on the energies between states and tops by a mean 0.02 eV (1% of their mean size) and at most 0.14 eV, in 122 cases, and in r²SCAN+rVV10 by a mean 0.02 eV (1% of their mean size) and at most 0.15 eV, in 122 cases. It didn't repeat the formation energies.", "On lattice sites, a larger slab moved those differences in rev-vdW-DF2 by a mean 0.11 eV (13% of their mean size) and at most 0.53 eV, in 18 cases, and the formation energies by a mean 0.09 eV (5% of their mean size) and at most 0.59 eV, in 20 cases.", "Between the atoms, a larger slab moved those differences in rev-vdW-DF2 by a mean 0.08 eV (4% of their mean size) and at most 0.37 eV, in 9 cases, and the formation energies by a mean 0.05 eV (4% of their mean size) and at most 0.20 eV, in 9 cases.", "With three times the starts, on the same potential, 1 of 119 states and 1 of 15 tops were new or over 0.05 eV lower."], "sites": [{"site_under_the_outermost_atoms_Å": 0.0, "the_guest_lies": "in the site", "formation_energy_eV": {"rev-vdW-DF2": -4.39, "RPBE": -3.79, "BEEF-vdW": -3.88, "r²SCAN+rVV10": -4.28, "range": "0.60 eV, 15% of their mean size", "signs": "agree"}, "energy_over_that_at_4.6_Å_eV": {"rev-vdW-DF2": -0.5, "RPBE": -0.55, "BEEF-vdW": -0.56, "signs": "agree"}, "in_rev-vdW-DF2": {"move_off_the_site_Å": 0.0, "height_over_the_clean_face's_outermost_atoms_Å": 0.0, "nearest_neighbours_Å": {"Ru": [2.6, 2.6, 2.6, 2.6, 2.63, 2.63, 2.73, 2.73]}, "bader_charge_e": 0.5, "largest_move_of_a_film_atom_Å": 0.03, "change_of_the_cell's_moment_μB": 2.2, "it_and_its_neighbours_Å": "Mn 0.00 0.00 0.00; Ru 1.34 -2.12 -0.68; Ru -1.34 2.12 -0.68; Ru 1.34 2.12 -0.68; Ru -1.34 -2.12 -0.68; Ru 1.34 0.00 -2.26; Ru -1.35 0.00 -2.26; Ru 2.73 0.00 -0.01; Ru -2.73 0.00 -0.01"}}, {"site_under_the_outermost_atoms_Å": 0.7, "the_guest_lies": "in the site", "formation_energy_eV": {"rev-vdW-DF2": -4.1, "RPBE": -3.5, "BEEF-vdW": -3.6, "r²SCAN+rVV10": -3.86, "range": "0.60 eV, 16% of their mean size", "signs": "agree"}, "energy_over_that_at_4.6_Å_eV": {"rev-vdW-DF2": -0.21, "RPBE": -0.26, "BEEF-vdW": -0.27, "signs": "agree"}, "in_rev-vdW-DF2": {"move_off_the_site_Å": 0.04, "height_over_the_clean_face's_outermost_atoms_Å": -0.72, "nearest_neighbours_Å": {"Ru": [2.6, 2.6, 2.63, 2.63, 2.63, 2.63, 2.66, 2.66, 2.69, 2.69]}, "bader_charge_e": 0.5, "largest_move_of_a_film_atom_Å": 0.02, "change_of_the_cell's_moment_μB": 1.9, "it_and_its_neighbours_Å": "Mn 0.00 0.00 -0.72; Ru 0.00 -2.12 -2.22; Ru 0.00 2.12 -2.22; Ru -1.36 -2.14 -0.01; Ru -1.36 2.14 -0.01; Ru 1.36 -2.14 0.00; Ru 1.36 2.14 -0.01; Ru 1.36 0.00 -3.01; Ru -1.36 0.00 -3.01; Ru 2.69 0.00 -0.69; Ru -2.69 0.00 -0.69"}}, {"site_under_the_outermost_atoms_Å": 3.0, "the_guest_lies": "in the site", "formation_energy_eV": {"rev-vdW-DF2": -3.95, "RPBE": -3.29, "BEEF-vdW": -3.39, "r²SCAN+rVV10": -3.48, "range": "0.66 eV, 19% of their mean size", "signs": "agree"}, "energy_over_that_at_4.6_Å_eV": {"rev-vdW-DF2": -0.06, "RPBE": -0.05, "BEEF-vdW": -0.06, "r²SCAN+rVV10": -0.06, "range": "0.01 eV, of values near zero", "signs": "agree"}, "in_rev-vdW-DF2": {"move_off_the_site_Å": 0.0, "height_over_the_clean_face's_outermost_atoms_Å": -3.0, "nearest_neighbours_Å": {"Ru": [2.62, 2.62, 2.62, 2.62, 2.64, 2.64, 2.65, 2.65, 2.7, 2.7, 2.71, 2.71]}, "bader_charge_e": 0.49, "largest_move_of_a_film_atom_Å": 0.04, "change_of_the_cell's_moment_μB": 0.9, "it_and_its_neighbours_Å": "Mn 0.00 0.00 -3.00; Ru 1.34 2.12 -2.26; Ru -1.34 2.12 -2.26; Ru 1.34 -2.12 -2.26; Ru -1.34 -2.12 -2.26; Ru -1.34 0.00 -0.72; Ru 1.34 0.00 -0.72; Ru 0.00 2.12 -4.58; Ru 0.00 -2.12 -4.58; Ru -2.70 0.00 -3.02; Ru 2.70 0.00 -3.02; Ru 1.35 0.00 -5.35; Ru -1.35 0.00 -5.35"}}, {"site_under_the_outermost_atoms_Å": 4.6, "the_guest_lies": "in the site", "formation_energy_eV": {"rev-vdW-DF2": -3.89, "RPBE": -3.24, "BEEF-vdW": -3.33, "r²SCAN+rVV10": -3.42, "range": "0.65 eV, 19% of their mean size", "signs": "agree"}, "in_rev-vdW-DF2": {"move_off_the_site_Å": 0.02, "height_over_the_clean_face's_outermost_atoms_Å": -4.61, "nearest_neighbours_Å": {"Ru": [2.62, 2.62, 2.62, 2.62, 2.65, 2.65, 2.69, 2.69, 2.7, 2.7, 2.7, 2.7]}, "bader_charge_e": 0.48, "largest_move_of_a_film_atom_Å": 0.03, "change_of_the_cell's_moment_μB": 1.1, "it_and_its_neighbours_Å": "Mn 0.00 0.00 -4.61; Ru -1.34 2.12 -5.36; Ru 1.34 2.12 -5.36; Ru 1.34 -2.12 -5.36; Ru -1.34 -2.12 -5.36; Ru 0.00 -2.13 -3.03; Ru 0.00 2.13 -3.03; Ru 1.34 0.00 -6.94; Ru -1.34 0.00 -6.94; Ru -1.34 0.00 -2.27; Ru 1.34 0.00 -2.27; Ru -2.70 0.00 -4.60; Ru 2.70 0.00 -4.60"}}], "doubts": ["Some of these results are doubtful; see the notes after them."], "notes_on_the_results": {"doubts": ["The clean slab is a magnet in r²SCAN+rVV10, by 0.20 eV, with 5.9 μB, which may be that method's own error. Its formation energies are counted from that form. Each state is the lowest of its starts in that method, one of them with a moment on every atom, and other magnetic orders may be lower.", "The state at 0.0 Å has a moment in r²SCAN+rVV10 that differs from rev-vdW-DF2's by over 0.8 μB, so that method's structure may differ too.", "The state at 0.7 Å has a moment in r²SCAN+rVV10 that differs from rev-vdW-DF2's by over 0.8 μB, so that method's structure may differ too.", "The state at 3.0 Å has a moment in r²SCAN+rVV10 that differs from rev-vdW-DF2's by over 0.8 μB, so that method's structure may differ too.", "The state at 4.6 Å has a moment in r²SCAN+rVV10 that differs from rev-vdW-DF2's by over 0.8 μB, so that method's structure may differ too."]}, "run_times": ["rev-vdW-DF2 single points on a crystal at several volumes in VASP (2 atoms): 370 s on 16 vCPUs (AMD EPYC).", "RPBE single points on a crystal at several volumes in VASP (2 atoms): 45 s on 16 vCPUs (AMD EPYC).", "BEEF-vdW single points on a crystal at several volumes in VASP (2 atoms): 384 s on 16 vCPUs (AMD EPYC).", "r²SCAN+rVV10 single points on a crystal at several volumes in VASP (2 atoms): 132 s on 16 vCPUs (AMD EPYC).", "a search with the learned potential PET-MAD, 5 runs (60 atoms): 40 to 58 s each on 16 vCPUs (AMD EPYC).", "rev-vdW-DF2 relaxation of a slab in VASP, with the learned potential PET-MAD choosing the steps, 6 runs (60 atoms): 1,422 to 4,363 s each on 16 vCPUs (AMD EPYC, Intel Xeon).", "rev-vdW-DF2 single point on a slab in VASP, with Bader's charges by critic2, 5 runs (60 atoms): 1,452 to 2,819 s each on 16 vCPUs (AMD EPYC).", "RPBE, BEEF-vdW and r²SCAN+rVV10 single points on a slab in VASP, 5 runs (60 atoms): 2,669 to 18,102 s each on 16 vCPUs (AMD EPYC, Intel Xeon).", "rev-vdW-DF2 test for spin in VASP (60 atoms): 1,815 s on 16 vCPUs (AMD EPYC).", "a run of VASP, with no result as it stopped with an error, 2 runs: 43,342 to 48,683 s each on 16 vCPUs (AMD EPYC).", "r²SCAN+rVV10 single point on a slab in VASP, as a second start for a guest's moment, 5 runs (60 atoms): 9,089 to 25,716 s each on 32 vCPUs (AMD EPYC, Intel Xeon).", "rev-vdW-DF2 relaxation of a molecule, and its single points in four functionals, in VASP, 2 runs (1 to 2 atoms): 132 to 882 s each on 16 vCPUs (AMD EPYC)."]}